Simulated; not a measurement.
{"formula": "MgGeBr4", "space_group": "R-3m", "property": "band gap", "method": {"name": "HSE06, without phonons or spin–orbit coupling, but for the values that name the coupling", "program": "dft", "known_error": "In our tests on 31 oxides and halides of Zn, Cd, Ga, In, Ge, Sn or Sb, HSE06's gap was nearly always narrower than the measured one, by 0.55 eV on average."}, "notes": ["HSE06's band edges were sought on its k-mesh, at points where the ground state's bands lie at or near their edges, and where its own levels pointed to a narrower gap. So a place that symmetry doesn't fix is usually taken from those bands, and is only rough.", "Coordinates of k are in the reciprocal axes of the conventional cell."], "values": {"band_gap_eV": 3.17, "gap_type": "indirect", "valence_top_at": "near k = (0.09, 0.09, 1.37)", "conduction_bottom_at": "zone-boundary point k = (0, 0, 1.5)", "least_direct_gap_eV": 3.37, "least_direct_gap_at": "zone-boundary point k = (0, 0, 1.5)", "band_gap_with_spin_orbit_eV": 3.14}, "structure": {"cell": {"a": 3.899, "c": 37.992}, "sites": [["Mg", "3a", 0, 0, 0], ["Ge", "3b", 0, 0, 0.5], ["Br", "6c", 0, 0, 0.2103], ["Br", "6c", 0, 0, 0.3721]], "relaxed_in": "r²SCAN+rVV10", "starting_structure": "a calculated one, made by putting other elements into a structure from the Materials Project or the Crystallography Open Database and relaxing it with the learned potential PET-OMat"}, "ground_state": {"method": "r²SCAN+rVV10", "program": "dft", "energy_above_hull_meV_per_atom": 13, "band_gap_eV": 2.69, "magnetic_order": "none"}, "notes_on_the_results": {"notes": ["At their nearest, the two edges' k-points lie 0.28 Å⁻¹ apart.", "The gap with spin–orbit coupling is HSE06's, less the 0.03 eV that the coupling takes from the gap in r²SCAN on this structure."]}, "run_times": {"this_property": ["HSE06 single point with band energies (6 atoms, 64 k-points, bands at 3 k-points): 9 s on 16 vCPUs (AMD EPYC).", "r²SCAN single point, 2 runs (6 atoms): 6 s (64 k-points) and 7 s (256 k-points) on 4 vCPUs (Intel Xeon).", "r²SCAN single point with band energies, 3 runs (6 atoms, 64 k-points): from 6 s (bands at 60 k-points) to 8 s (bands at 22 k-points) on 4 vCPUs (Intel Xeon), summing to 21 s.", "r²SCAN+SOC single point with band energies (6 atoms, 64 k-points, with a search for the band edges over many further k-points): 5 s on 16 vCPUs (Intel Xeon).", "Together these used 6.0 vCPU-minutes.", "Of these, the runs added for a study of the band edges with spin–orbit coupling (methods run: r²SCAN, r²SCAN+SOC) used 3.6 vCPU-minutes.", "A calculation may also rest on runs that weren't added for it."]}}